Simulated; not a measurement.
{"material": "amorphous SiO₂/largely crystalline HfO₂ with an oxide layer of 75% Rb and 25% Mg", "family": "dipole layers between amorphous silica and largely crystalline hafnia", "design": {"dopant": "Rb", "codopant": "Mg", "share": 25}, "added_cations_1e14_per_cm2": {"Mg": 1.81, "Rb": 5.44}, "method": "Learned potentials made this structure. NEP89 quenched the two films, and PET-MAD relaxed them, and then, with every mass set to 25 u, melted the middle of the stack at 5000 K, held it at 3200 K for 4.5 ps, cooled it to 1400 K in 9 ps and then to 100 K, and relaxed it. r²SCAN at 500 eV (PAW, Γ point, dipole correction) then relaxed it for up to 12 steps, towards 0.12 eV/Å. Atoms tagged 0 stayed where the potentials put them, and those tagged 2 moved as one body. The undoped stacks' and crystalline oxides' values were calculated beforehand in the DFT code, with the same PAW files. A threshold shift is the vacuum step of a blank, which is the same stack with a layer of HfO₂, less this stack's.", "check_against_measurements": "This method missed its check: for six elements, differences between mean shifts were 0.32 V off, where 0.25 was allowed and predicting no change gives 0.44. That supports a large change's direction, and not its size. The other quantities are unchecked. No measured shift was compared for Rb.", "limits": "There is no silicon channel, gate metal or fixed charge, and the layer was put at the interface by hand. The potentials have no explicit long-range electrostatics. PET-MAD's energies favour large dipoles more than r²SCAN's do, so it probably exaggerates differences between layers. The slab's free faces can set its gap. The melt's height is fixed by an assumed volume for each oxide, which the added thickness mostly repeats.", "note": "This is one small glass. Its step scatters from glass to glass by 0.6 to 1.2 V, depending on the layer, so only the mean of many is a prediction. A state's shares are as the DFT code divides it among the atoms, and another division would give other shares.", "zero_of_the_shifts": "The blank only adds HfO₂ to HfO₂, which should shift nothing, yet its vacuum step lies 0.26 ± 0.05 V from that of the stack with no layer, for an unknown cause. So the zero of these shifts is unsure by about that much, and those from the blank were mostly more negative than the measured ones.", "threshold_shift_of_all_cells_V": {"mean": -1.719, "standard_error": 0.12, "cells": 122, "mean_from_the_stack_with_no_layer": -1.463}, "r2SCAN": {"vacuum_step_hafnia_less_silica_eV": 2.305, "slab_gap_eV": 1.92, "highest_filled_state_shares": {"O": 0.95, "Si": 0.0, "Hf": 0.05, "Rb": 0.0, "Mg": 0.0}, "lowest_empty_state_shares": {"O": 0.72, "Si": 0.24, "Hf": 0.01, "Rb": 0.03, "Mg": 0.0}, "threshold_shift_V": -3.596, "largest_force_left_eV_per_angstrom": 0.104, "dopants": {"Mg": {"effective_coordination_number": 4.19, "oxygen_bond_angstrom": 1.99, "share_of_its_oxygens_on_Si": 0.33, "share_of_its_oxygens_on_Hf": 0.89}, "Rb": {"effective_coordination_number": 4.97, "oxygen_bond_angstrom": 2.839, "share_of_its_oxygens_on_Si": 0.56, "share_of_its_oxygens_on_Hf": 0.64}}, "Si_O_Si_bridges": 44, "oxygens_on_one_Si": 8, "O_O_bonds": 0}, "structure_from_the_learned_potentials": {"cell_angstrom": [10.5, 10.5, 29.0], "elements": "O Si O Si O O O Si Si Si Si O O O O O O O Si O O O O O O O O Si Si O O O Si Si Si Si O O O O O Si O Si Si O O Si O O O Si Si Si O O Si O O O O O O O O O O Si Si O O Si O O O Hf Hf O O O O Hf Hf O O Hf O O O Hf Hf O Hf O O O O O O Hf Hf Hf O Hf Hf O O O O O O O O O Hf Hf Hf O O O O Hf Hf O O O Hf O O Hf O Hf Hf O Hf O O O O Hf O O O O Rb O O Mg Rb O Mg Rb Rb Rb Rb O O", "tags": "0001110010001000011100110010001011000011000011100001111111001111101111101221112211222212211111211122221112111111111222212222221111212121221222221111111111111", "positions_angstrom": [[5.39, 8.342, 5.724], [2.246, 3.444, 5.808], [2.34, 6.485, 7.792], [3.593, 9.022, 10.727], [9.166, 5.184, 10.572], [7.018, 1.713, 12.26], [1.194, 2.421, 5.091], [0.856, 8.887, 6.307], [8.096, 4.218, 9.852], [4.861, 2.137, 6.423], [2.404, 6.354, 6.163], [0.125, 1.775, 7.416], [9.697, 9.242, 10.199], [1.341, 10.381, 5.869], [5.27, 7.155, 8.04], [6.27, 3.005, 6.435], [5.158, 4.375, 8.283], [3.364, 3.711, 10.079], [1.894, 0.937, 10.882], [6.21, 9.829, 12.706], [3.773, 2.955, 5.516], [7.704, 4.504, 8.319], [5.918, 4.964, 15.33], [3.199, 4.31, 12.824], [3.962, 6.274, 5.795], [1.108, 8.76, 7.904], [2.555, 8.01, 9.996], [6.443, 4.4, 7.288], [5.823, 9.786, 6.338], [7.312, 9.922, 5.749], [7.401, 10.46, 10.357], [1.628, 7.661, 5.568], [5.133, 8.762, 13.251], [7.141, 5.236, 16.384], [0.986, 2.712, 8.396], [5.941, 8.342, 8.896], [6.418, 5.698, 6.296], [5.719, 9.681, 7.967], [3.19, 0.053, 10.458], [10.499, 8.191, 12.623], [4.353, 1.982, 7.974], [0.433, 1.247, 5.912], [5.031, 0.62, 5.865], [8.786, 10.09, 6.302], [10.122, 9.442, 11.79], [5.086, 8.593, 10.229], [3.749, 8.812, 12.326], [1.553, 7.498, 8.806], [9.752, 8.802, 6.039], [9.444, 0.815, 5.45], [1.853, 4.984, 5.473], [2.54, 3.681, 11.517], [0.214, 5.119, 10.101], [7.394, 0.134, 11.991], [8.146, 6.34, 15.807], [2.255, 2.14, 11.91], [6.846, 2.598, 10.938], [5.476, 2.282, 10.178], [0.121, 3.906, 9.043], [8.699, 10.322, 7.917], [7.528, 8.19, 9.142], [6.859, 4.267, 10.989], [5.729, 7.25, 13.216], [0.447, 6.588, 9.516], [1.451, 1.703, 9.547], [2.088, 3.343, 7.407], [1.236, 4.648, 11.25], [8.384, 9.604, 9.347], [4.542, 3.091, 9.121], [8.229, 2.593, 10.03], [8.162, 3.997, 16.738], [5.295, 6.881, 6.438], [3.343, 2.476, 18.544], [7.791, 0.541, 23.905], [7.462, 9.291, 22.092], [4.906, 6.548, 18.778], [7.33, 0.548, 18.091], [0.986, 7.487, 20.321], [10.231, 0.546, 23.854], [4.934, 9.297, 21.896], [6.085, 2.292, 18.175], [2.129, 4.015, 18.112], [1.1, 4.041, 22.381], [2.54, 4.04, 23.907], [4.981, 7.545, 23.854], [8.936, 5.791, 23.481], [8.592, 9.891, 19.047], [7.79, 4.041, 23.909], [2.213, 2.291, 22.093], [10.274, 2.422, 19.778], [7.433, 3.752, 18.808], [3.569, 0.362, 19.825], [2.08, 4.783, 14.538], [6.166, 0.608, 20.27], [2.541, 0.54, 23.907], [7.768, 0.532, 16.258], [8.606, 2.071, 18.788], [0.706, 0.615, 20.224], [7.463, 2.292, 22.094], [3.685, 5.79, 23.482], [3.686, 9.289, 23.48], [6.35, 4.042, 22.382], [3.473, 5.255, 18.801], [10.371, 5.903, 19.682], [10.253, 9.088, 19.636], [2.213, 9.291, 22.092], [6.042, 3.855, 20.243], [5.946, 7.58, 20.19], [4.677, 8.89, 14.783], [1.107, 3.998, 20.133], [0.852, 2.234, 18.046], [5.75, 9.817, 17.991], [2.589, 3.834, 16.107], [2.949, 6.505, 14.778], [4.85, 2.142, 19.792], [1.099, 0.541, 22.381], [8.936, 2.291, 23.482], [10.231, 4.046, 23.851], [10.185, 2.298, 21.897], [9.315, 7.335, 18.968], [7.791, 7.541, 23.906], [1.1, 7.541, 22.379], [8.936, 9.291, 23.481], [2.54, 7.539, 23.905], [10.184, 9.3, 21.895], [10.184, 5.8, 21.895], [4.984, 9.389, 19.81], [0.818, 9.585, 18.058], [3.073, 0.082, 16.72], [4.88, 6.657, 15.022], [2.213, 5.789, 22.092], [2.147, 0.584, 18.346], [6.35, 7.541, 22.381], [3.78, 8.217, 18.73], [6.35, 0.54, 22.38], [0.488, 5.272, 17.799], [7.463, 5.79, 22.095], [10.232, 7.546, 23.852], [9.033, 4.312, 19.85], [3.686, 2.29, 23.483], [4.935, 2.297, 21.898], [4.98, 4.045, 23.854], [4.981, 0.542, 23.853], [4.934, 5.8, 21.897], [8.572, 6.313, 13.106], [8.862, 10.27, 12.516], [6.533, 5.437, 17.913], [9.749, 5.244, 16.317], [9.831, 1.955, 15.637], [0.844, 0.041, 11.675], [4.357, 9.133, 16.866], [5.016, 1.966, 15.645], [4.749, 5.966, 11.038], [9.084, 8.698, 16.415], [1.792, 9.11, 14.622], [5.088, 7.24, 16.822], [0.179, 4.864, 14.655]]}, "structure_after_r2SCAN": {"cell_angstrom": [10.5, 10.5, 29.0], "elements": "O Si O Si O O O Si Si Si Si O O O O O O O Si O O O O O O O O Si Si O O O Si Si Si Si O O O O O Si O Si Si O O Si O O O Si Si Si O O Si O O O O O O O O O O Si Si O O Si O O O Hf Hf O O O O Hf Hf O O Hf O O O Hf Hf O Hf O O O O O O Hf Hf Hf O Hf Hf O O O O O O O O O Hf Hf Hf O O O O Hf Hf O O O Hf O O Hf O Hf Hf O Hf O O O O Hf O O O O Rb O O Mg Rb O Mg Rb Rb Rb Rb O O", "tags": "0001110010001000011100110010001011000011000011100001111111001111101111101221112211222212211111211122221112111111111222212222221111212121221222221111111111111", "positions_angstrom": [[5.39, 8.342, 5.724], [2.246, 3.444, 5.808], [2.34, 6.485, 7.792], [3.583, 8.953, 10.807], [9.183, 5.174, 10.576], [7.148, 1.678, 12.229], [1.194, 2.421, 5.091], [0.856, 8.887, 6.307], [8.126, 4.203, 9.849], [4.861, 2.137, 6.423], [2.404, 6.354, 6.163], [0.125, 1.775, 7.416], [9.718, 9.176, 10.167], [1.341, 10.381, 5.869], [5.27, 7.155, 8.04], [6.27, 3.005, 6.435], [5.158, 4.375, 8.283], [3.426, 3.711, 10.104], [1.861, 0.959, 10.899], [6.114, 9.893, 12.628], [3.773, 2.955, 5.516], [7.704, 4.504, 8.319], [6.357, 5.009, 15.4], [3.306, 4.306, 12.808], [3.962, 6.274, 5.795], [1.108, 8.76, 7.904], [2.551, 7.98, 10.0], [6.443, 4.4, 7.288], [5.823, 9.786, 6.338], [7.312, 9.922, 5.749], [7.434, 10.45, 10.337], [1.628, 7.661, 5.568], [5.214, 8.725, 13.293], [7.57, 5.262, 16.483], [0.986, 2.712, 8.396], [5.941, 8.342, 8.896], [6.418, 5.698, 6.296], [5.719, 9.681, 7.967], [3.122, -0.019, 10.6], [10.776, 8.206, 12.512], [4.353, 1.982, 7.974], [0.433, 1.247, 5.912], [5.031, 0.62, 5.865], [8.786, 10.09, 6.302], [10.165, 9.414, 11.765], [5.067, 8.583, 10.212], [3.811, 8.639, 12.374], [1.553, 7.498, 8.806], [9.752, 8.802, 6.039], [9.444, 0.815, 5.45], [1.853, 4.984, 5.473], [2.582, 3.698, 11.539], [0.232, 5.124, 10.104], [7.402, 0.07, 11.985], [8.564, 6.374, 15.901], [2.248, 2.166, 11.905], [6.913, 2.537, 10.906], [5.537, 2.232, 10.14], [0.121, 3.906, 9.043], [8.699, 10.322, 7.917], [7.529, 8.183, 9.108], [6.89, 4.206, 10.971], [5.976, 7.293, 13.245], [0.428, 6.574, 9.463], [1.546, 1.707, 9.502], [2.088, 3.343, 7.407], [1.288, 4.666, 11.22], [8.407, 9.578, 9.348], [4.576, 3.08, 9.14], [8.284, 2.576, 9.976], [8.599, 4.037, 16.844], [5.295, 6.881, 6.438], [3.789, 2.506, 18.676], [8.264, 0.588, 24.038], [7.936, 9.338, 22.224], [5.376, 6.581, 18.92], [7.769, 0.603, 18.252], [1.445, 7.545, 20.439], [10.704, 0.593, 23.987], [5.407, 9.344, 22.028], [6.53, 2.346, 18.318], [2.559, 4.038, 18.263], [1.573, 4.088, 22.513], [3.013, 4.087, 24.04], [5.454, 7.592, 23.986], [9.409, 5.838, 23.613], [9.033, 9.928, 19.191], [8.264, 4.088, 24.042], [2.686, 2.338, 22.225], [10.709, 2.474, 19.93], [7.882, 3.808, 18.941], [4.024, 0.396, 19.952], [2.426, 4.753, 14.67], [6.621, 0.654, 20.379], [3.014, 0.587, 24.039], [8.202, 0.595, 16.406], [9.042, 2.123, 18.943], [1.167, 0.651, 20.336], [7.936, 2.339, 22.226], [4.158, 5.837, 23.614], [4.159, 9.336, 23.613], [6.823, 4.089, 22.514], [3.954, 5.274, 18.839], [10.838, 5.962, 19.827], [10.704, 9.138, 19.785], [2.686, 9.338, 22.225], [6.498, 3.915, 20.361], [6.413, 7.622, 20.295], [4.859, 8.886, 14.838], [1.576, 4.044, 20.231], [1.282, 2.27, 18.196], [6.2, 9.856, 18.109], [2.911, 3.754, 16.198], [3.369, 6.426, 14.925], [5.302, 2.192, 19.939], [1.572, 0.588, 22.514], [9.41, 2.338, 23.615], [10.704, 4.093, 23.983], [10.658, 2.345, 22.029], [9.774, 7.371, 19.082], [8.264, 7.588, 24.039], [1.574, 7.588, 22.511], [9.409, 9.338, 23.614], [3.013, 7.586, 24.037], [10.658, 9.347, 22.028], [10.657, 5.847, 22.028], [5.44, 9.429, 19.956], [1.242, 9.624, 18.165], [3.481, 0.109, 16.867], [5.283, 6.69, 15.155], [2.686, 5.836, 22.225], [2.575, 0.629, 18.521], [6.823, 7.588, 22.513], [4.24, 8.237, 18.863], [6.823, 0.587, 22.513], [0.974, 5.345, 17.91], [7.936, 5.837, 22.227], [10.705, 7.593, 23.984], [9.499, 4.366, 19.95], [4.159, 2.337, 23.615], [5.408, 2.344, 22.031], [5.454, 4.092, 23.986], [5.454, 0.59, 23.985], [5.407, 5.847, 22.03], [8.953, 6.281, 13.259], [8.804, 10.02, 12.513], [6.952, 5.467, 17.997], [10.175, 5.309, 16.496], [10.297, 1.995, 15.881], [0.649, 0.22, 11.6], [4.765, 9.17, 17.051], [5.34, 2.014, 15.921], [4.865, 5.96, 11.229], [9.341, 8.708, 16.686], [1.977, 8.932, 15.236], [5.528, 7.296, 16.92], [0.549, 4.977, 14.779]]}, "run_times": ["melt and quench of 2 cells with the learned potential PET-MAD, 64 runs (157 atoms): 2,213 to 6,063 s each on 4 vCPUs (AMD EPYC, Intel Xeon).", "r²SCAN relaxation, 122 runs (157 atoms): 121 to 1,077 s each on 16 vCPUs (AMD EPYC, Intel Xeon).", "HSE06 single point, 4 runs (157 atoms): 434 to 821 s each on 16 vCPUs (AMD EPYC, Intel Xeon)."]}